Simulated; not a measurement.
{"step": "Ni(CH2CHCH2)2* → Ni(CH2CHCH2)(CH2CCH2)* + H*", "covered_by": "H*, 8 in the cell, or 7.6 a nm²", "face": "δ-Ni₂Si(100)", "about": "Part of a network of reactions for the thermal atomic layer deposition of Ni2Si on itself. The slab was cut from the crystal at rev-vdW-DF2's lattice (a = 5.016, b = 3.715, c = 7.040 Å), and is 6.9 Å thick, with its lowest 44% of atoms held and Ni outermost. In rev-vdW-DF2 it had the lowest surface energy, by only 1 to 3%, of 57 endings of 9 low-index faces that aren't polar, each in its smallest cell, at chemical potentials midway between those of the film's equilibria with its two neighbouring solids. In rev-vdW-DF2's tests of this slab with Cl, CO and an adatom, a finer k-mesh than the energies' moved an energy of adsorption by up to 0.007 eV (0.5%), a wider cell (where the site was the same) by 0.009 eV (0.7%), and more held layers by 0.07 eV (5.0%), where the percentages are of those energies' mean size. The film is taken to be this form of the crystal, though it may grow in another, or be amorphous.", "method": "Plane-wave PAW DFT in our DFT code. rev-vdW-DF2 made the structures and vibrations, from starts that learned potentials proposed, and r²SCAN+rVV10, optB88-vdW and RPBE are single points on those structures. optB88-vdW is close kin to rev-vdW-DF2, so their agreement shows little. RPBE has no dispersion, so it binds large fragments too weakly, to the slab and to each other. A star marks what is adsorbed. Energies are electronic, with no zero-point energy unless they say so. PET-MAD ran with D3 dispersion. The slab is Ni48Si24, with its lowest 32 atoms held, in a cell of 1.05 nm² by 25 Å, with a dipole correction. Its k-mesh is 2×2 shifted for structures and 3×3 for energies, which are extrapolated from a Gaussian smearing of 0.2 eV. Each energy had a search for lower electronic states. rev-vdW-DF2's also tested for a magnet, and the other methods have spin only where it found one. In a bond or a structure the slab's atoms are marked (s) and the layer's (l), and z is from the slab's highest atom under the layer alone. Atoms count as bonded within 1.22 times the sum of their covalent radii plus 0.1 Å, and hollows of different stacking aren't told apart. Wavenumbers are with the slab held still, so by the reduced mass the stretch of a bond to one of its atoms is too low, by up to about half where that atom is much the lighter. The layer is held still too, so the stretch of a heavy atom's bond to one of its light atoms can be several times too low. The layer's copies are spectators, and whatever the equation names is added to them. Every structure has that same count, which stay whole on the slab but are arranged anew, and its energy is taken against the layer alone, as its own search arranged it, which needn't be the lowest way. What is added can squeeze the spectators into the rest of a small cell, which can cost more than on a wide face at this coverage. Only a metal atom that is added, bare or in a complex, may bond to spectators, and not if one of its ligands is their like. Any other bond to one counts as another species, and so as another step. Whether such a layer would form, or last at a process's temperature, isn't tested here. Each reactant and product is at its lowest found, in a cell of its own with the whole layer. But Ni(CH2CHCH2)2* was sought by landing the free molecule, so a lower form may lie behind a barrier. A path may pass through such a form, and the values still count from the given one.", "the_layer_alone_in_rev-vdW-DF2": {"copies_by_their_bonds": {"H to 2 Ni": 4, "H to 1 Ni and 1 Si": 4}}, "search": "The learned potential PET-MAD began 18 scans and 40 guesses with the bonds half made, tried tops in 112 further arrangements of the spectators, and refined the lowest. A further search put DFT's top on the clean face among the spectators. DFT tried only the lowest few paths, and a lower one may exist. Moves between sites, of the spectators too, are taken to be faster than the step.", "known_errors": ["Against 15 barriers of small molecules on Ru, Rh, Ir and NiAl, derived from measurements (three are those of functionals that match molecular beams, one of them RPBE), the mean absolute error was 0.41 eV (46% of the mean size) in rev-vdW-DF2, 0.50 (55%) in r²SCAN+rVV10, 0.35 (39%) in optB88-vdW and 0.16 (18%) in RPBE. On average rev-vdW-DF2 put the 7 from the gas 0.56 eV (77%) too low, the 5 splittings on the surface 0.29 eV (31%) too low and the 3 recombinations 0.28 eV (22%) too high. In rev-vdW-DF2, 29 differences between them of over 0.2 eV (0.87 on average) were 58% off, and 86% had the right sign. So rev-vdW-DF2 missed our pass mark (0.2 eV and 25%, with differences under 50% off and 85% right in sign). RPBE met it. Trends between faces are barely tested. No measured case had a halogen, a precursor or a large ligand, or was on Mo or a silicide.", "In all 26 whole reactions that were checked against tabulated enthalpies (of metal halides, carbonyls and RuO₄), all four methods put the way from the gaseous precursor to the film too far uphill, by a mean 1.6 to 1.9 eV a molecule (47% to 57% of the mean size). Their spread doesn't show this error, and how it's shared among the steps is unknown.", "That check is of clean faces. Among spectators only two values were checked, water's binding among O on Ru and CO's barrier to burning among O on Rh (with 0.44 of a layer, against the measured 0.5), and the mean absolute error was 0.18 eV (20% of the mean size) in rev-vdW-DF2, 0.33 (37%) in r²SCAN+rVV10, 0.18 (21%) in optB88-vdW and 0.27 (30%) in RPBE. These are too few for a pass.", "A lower arrangement may exist. A fragment that is no step's reactant has seldom had such a start.", "Of 161 random states and tops on covered faces, a search twice as long from another seed found one lower by over 0.1 eV for 29 (18%), by 1.12 eV at most, and only a higher one for 25. It found one for 1 of the 2 that had none.", "In 14 random cases with no spin in the narrower cells, VASP's r²SCAN+rVV10 gave the saddles' heights over their two ends within 0.008 eV of this program's on average (1.0% of their mean size), and 0.04 eV at worst."], "outcome": "The top is a saddle that was converged on DFT's forces, with a negative curvature along its mode. DFT relaxations from its two sides gave the structures before and after it. Those could stop at 0.05 eV/Å, so either may be a shelf and no true minimum.", "top_above_the_reactants_eV": {"covered": {"rev-vdW-DF2": 1.0, "r²SCAN+rVV10": 0.92, "optB88-vdW": 1.11, "RPBE": 1.1, "range": "0.19 eV, 18% of their mean size (0.19 eV without RPBE)"}, "clean": {"rev-vdW-DF2": 0.98, "r²SCAN+rVV10": 0.97, "optB88-vdW": 1.05, "RPBE": 1.13}}, "top_above_the_free_molecule_eV": {"covered": {"rev-vdW-DF2": -1.38, "r²SCAN+rVV10": -1.68, "optB88-vdW": -1.33, "RPBE": 0.4, "range": "2.08 eV, 174% of their mean size (0.35 eV without RPBE)", "signs": "differ, but only by RPBE's"}, "clean": {"rev-vdW-DF2": -2.07, "r²SCAN+rVV10": -2.4, "optB88-vdW": -1.87, "RPBE": -0.24}}, "rise_of_the_top_from_the_clean_face_eV": {"rev-vdW-DF2": 0.69, "r²SCAN+rVV10": 0.72, "optB88-vdW": 0.55, "RPBE": 0.64, "range": "0.17 eV, 26% of their mean size (0.17 eV without RPBE)", "signs": "agree"}, "entrance": "PET-MAD pressed the molecule through the layer onto the slab and lifted it off in several ways, and DFT relaxed only the highest point of the lowest one or two, with the height of its centre held and springs that keep its bonds from stretching far, which can raise it. A point whose layer then moved by over 0.8 Å is passed over, so the easiest way in may be lower. It lay 3.5 Å from the slab, and at -0.32 eV against the free molecule in rev-vdW-DF2. So no clear barrier over the gas was seen, but the potential may hide one further in.", "rates": {"about": "By transition-state theory, at kT/h over the highest in free energy of the top and the two sides, with no tunnelling, diffusion or count of equivalent paths. Where two fragments meet, a constant is per site, and is to be multiplied by both coverages. The adsorbate's atoms vibrate harmonically on a rigid slab, with imaginary modes and those under 50 cm⁻¹ raised to that, which understates the entropy of what is loosely bound. They leave out the layer's own vibrations and the entropy of its arrangements. The products apart have no energy here, so no rise to them is counted.", "°C": [200, 300, 400], "forward": {"rev-vdW-DF2_zero_point_change_to_the_top_eV": -0.15, "rev-vdW-DF2_prefactor_over_the_top_at_300_°C_per_s": "5.9e+12", "log10_rate_constant_per_s": {"rev-vdW-DF2": [3.7, 5.3, 6.5], "r²SCAN+rVV10": [4.5, 6.0, 7.1], "optB88-vdW": [2.5, 4.4, 5.7], "RPBE": [2.6, 4.4, 5.7], "range": [2.0, 1.6, 1.4], "range_without_RPBE": [2.0, 1.6, 1.4]}}, "from_the_gas": {"about": "Of an ideal gas that is trapped at every collision, and then either leaves or takes this step, on 15 sites a nm². It assumes a free way to where the path begins, which may be a ready hole in the layer, so the real chance may be orders of magnitude lower.", "collisions_per_site_and_s_at_10_Pa": [6800.0, 6200.0, 5700.0], "log10_chance_per_collision_if_the_way_in_is_free": {"rev-vdW-DF2": [0.0, 0.0, 0.0], "r²SCAN+rVV10": [0.0, 0.0, 0.0], "optB88-vdW": [0.0, 0.0, 0.0], "RPBE": [-8.9, -8.2, -7.6], "range": [8.9, 8.2, 7.6], "range_without_RPBE": [0.0, 0.0, 0.0]}}}, "in_rev-vdW-DF2": {"apart": {"Ni(CH2CHCH2)2*": "Ni to 2 Ni and 2 Si; C to 1 Ni (×3); Ni to a spectator's H", "H*": "H to 1 Ni and 1 Si"}, "along_the_path": {"before": {"eV_against_the_top_on_the_structures_mesh": -0.73, "parting_C5–H6_Å": 1.13, "bonded": "Ni to 4 Ni and 1 Si; C to 1 Ni (×4)"}, "top": {"eV_against_the_top_on_the_structures_mesh": 0.0, "parting_C5–H6_Å": 1.86, "bonded": "Ni to 4 Ni and 1 Si; C to 1 Ni (×4); C to 2 Ni"}, "after": {"eV_against_the_top_on_the_structures_mesh": -0.37, "parting_C5–H6_Å": 3.17, "bonded": "Ni to 4 Ni and 1 Si; C to 1 Ni (×5); H to 1 Ni"}}, "at_the_top": {"bonds_to_the_slab_Å": {"Ni1–Si(s)": [2.31], "Ni1–Ni(s)": [2.62, 2.66, 2.69, 2.7], "C2–Ni(s)": [2.05], "C5–Ni(s)": [2.2, 2.33], "C7–Ni(s)": [2.02], "C10–Ni(s)": [2.04], "C13–Ni(s)": [2.12]}, "own_bonds_Å": {"Ni1–C5": 1.89, "C2–C5": 1.42, "Ni1–H6": 1.45, "C5–C7": 1.45, "C10–C13": 1.41, "Ni1–C15": 1.99, "C13–C15": 1.44}, "bader_charge_e": -0.28, "bader_charges_e": {"Ni1": 0.25, "C2": -0.13, "C5": -0.22, "C7": -0.13, "C10": -0.15, "C13": -0.09, "C15": -0.11}, "work_function_eV": {"the_layer_alone": 5.42, "with_it": 4.43}, "wavenumbers_cm-1": "416i 66 95 106 115 130 141 176 252 272 315 332 377 401 419 467 490 532 635 664 700 735 767 839 902 911 932 941 962 967 982 1009 1130 1184 1208 1280 1363 1417 1418 1431 1460 2041 2978 2981 2990 3005 3035 3062 3066 3085 3102", "to_the_nearest_spectators_Å": ["H9–H(l) 2.38", "H8–H(l) 2.38", "H14–H(l) 2.62"], "structure_Å": "Ni1 0.00 0.00 1.25; C2 -2.57 0.58 2.18; H3 -2.56 -0.42 2.64; H4 -3.40 1.22 2.49; C5 -1.36 1.20 1.79; H6 0.44 0.97 2.23; C7 -1.18 2.62 1.61; H8 -0.28 3.06 2.04; H9 -2.07 3.25 1.72; C10 -0.21 -3.36 1.90; H11 0.12 -4.40 1.84; H12 -1.23 -3.20 2.26; C13 0.76 -2.37 2.19; H14 1.82 -2.64 2.11; C15 0.46 -1.12 2.84; H16 1.30 -0.66 3.38; H17 -0.48 -1.08 3.41; Si(s) -0.28 -0.17 -1.04; Ni(s) 1.94 -0.49 -0.56; Ni(s) -0.77 2.07 -0.29; Ni(s) -2.43 0.16 0.17; Ni(s) 0.18 -2.37 0.15; H(l) -4.25 3.79 0.94; H(l) 1.39 4.36 0.94; H(l) 3.82 -3.92 0.99"}}, "notes": ["Ni(CH2CHCH2)2* is bound differently on the clean face (Ni to 3 Ni and 2 Si; C to 1 Ni (×4); C to 2 Ni; H to 1 Ni), so the two faces' values are of unlike states."], "run_times": ["a search for a fragment's layers with the learned potential PET-MAD (97 atoms): 1,831 s on 16 vCPUs (AMD EPYC).", "anneals by molecular dynamics, and relaxations with a learned potential, and not DFT (80 atoms): 147 s on one shared H100.", "relaxations with a learned potential, and not DFT (80 atoms): 1 s on one shared H100.", "rev-vdW-DF2 relaxation of a slab in our DFT code, 5 runs (80 atoms): 53 to 105 s each on 16 vCPUs (AMD EPYC, Intel Xeon).", "rev-vdW-DF2 single point on a slab in our DFT code, with a search for lower electronic states, 4 runs (80 to 97 atoms): 33 to 535 s each on 16 vCPUs (AMD EPYC, Intel Xeon).", "a search for a fragment's poses with the learned potential PET-MAD (89 atoms): 1,311 s on 16 vCPUs (AMD EPYC).", "a search for a step's saddles with the learned potential PET-MAD, 3 runs (89 to 97 atoms): 508 to 1,575 s each on 16 vCPUs (AMD EPYC, Intel Xeon).", "a search for a fragment's poses among spectators with the learned potential PET-MAD (97 atoms): 896 s on 16 vCPUs (AMD EPYC).", "rev-vdW-DF2 search for a saddle and its ends in our DFT code, with the learned potential PET-MAD choosing the steps, 3 runs (97 atoms): 619 to 1,114 s each on 16 vCPUs (Intel Xeon).", "r²SCAN+rVV10 single point on a slab in our DFT code, with a search for lower electronic states, 2 runs (80 to 97 atoms): 155 to 181 s each on 16 vCPUs (AMD EPYC).", "optB88-vdW single point on a slab in our DFT code, with a search for lower electronic states, 2 runs (80 to 97 atoms): 47 to 48 s each on 16 vCPUs (AMD EPYC).", "RPBE single point on a slab in our DFT code, with a search for lower electronic states, 2 runs (80 to 97 atoms): 37 to 48 s each on 16 vCPUs (AMD EPYC).", "rev-vdW-DF2 force constants of an adsorbate by finite differences in our DFT code, 3 runs (97 atoms): 598 to 1,165 s each on 16 vCPUs (AMD EPYC, Intel Xeon)."]}